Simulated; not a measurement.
{"formula": "V3RuRh2", "space_group": "Cmmm", "property": "magnetic ground state among collinear orders", "method": {"name": "r²SCAN", "program": "dft", "known_error": "On metals of V to Ni other than oxides and halides in our tests, it told rightly whether a magnet has a net moment or is an antiferromagnet in 82 of 96, made strong magnets' net moments 14% too large on average, and gave moments to 13 of 22 that have no magnetic order. Its competing phases and elements may have used any of our builds. Put on one zero, their energies agreed within 0.13 meV per atom in nine of ten, but about one magnetic run in fifty ended in another state."}, "notes": ["The moments are spins alone, and a site's is that within a sphere whose radius is about 0.4 of its atom's shortest bond.", "A label such as V1 counts that element's sites, in the structure's order.", "Plain r²SCAN's moments in the antiferromagnetic metals that we tested were about right where the measured ones are large, but 1 to 2 μB too high where those are about 2 μB or less. Plain r²SCAN also gives moments, small or large, to many metals that have no magnetic order."], "caution": "Some of these results are doubtful; see the notes after them.", "structure": {"cell": {"a": 3.948, "b": 11.828, "c": 6.974}, "sites": [["V", "4k", 0, 0, 0.2477], ["V", "8n", 0, 0.3317, 0.2446], ["Ru", "4i", 0, 0.1647, 0], ["Rh", "2b", 0.5, 0, 0], ["Rh", "2c", 0.5, 0, 0.5], ["Rh", "4j", 0, 0.1666, 0.5]], "relaxed_in": "r²SCAN", "starting_structure": "a calculated one from the Alexandria database"}, "values": {"magnetic_order": "antiferromagnetic", "kind_of_order_is_decided_in_this_method": true, "net_moment_μB_per_formula_unit": 0.0, "site_moments_μB": {"V1": [0.84, -0.84], "V2": [0.88, -0.88, 0.77, -0.77], "Ru": [0.07, -0.07], "Rh1": [0.05, -0.05], "Rh3": [0.03, -0.03]}, "list_of_orders": [{"order": "the ground state's order (spins opposed in none of the V2–V2 pairs at 2.78 Å, half of the V1–V2 pairs at 2.80 Å, all of the V2–V2 pairs at 3.41 Å and none of the V1–V1 pairs at 3.52 Å)", "energy_meV_per_magnetic_atom": -3.7}, {"order": "spins opposed in none of the V2–V2 pairs at 2.78 Å, none of the V1–V2 pairs at 2.80 Å, all of the V2–V2 pairs at 3.41 Å and none of the V1–V1 pairs at 3.52 Å", "energy_meV_per_magnetic_atom": -2.5}, {"order": "spins opposed in none of the V2–V2 pairs at 2.78 Å, none of the V1–V2 pairs at 2.80 Å, none of the V2–V2 pairs at 3.41 Å and all of the V1–V1 pairs at 3.52 Å", "energy_meV_per_magnetic_atom": -2.0}, {"order": "spins opposed in all of the V2–V2 pairs at 2.78 Å, none of the V1–V2 pairs at 2.80 Å, none of the V2–V2 pairs at 3.41 Å and all of the V1–V1 pairs at 3.52 Å", "energy_meV_per_magnetic_atom": -1.4}, {"order": "parallel spins", "energy_meV_per_magnetic_atom": 0}]}, "ground_state": {"method": "r²SCAN", "program": "dft", "energy_above_hull_meV_per_atom": 72}, "notes_on_the_results": {"notes": ["By their coarse meshes of k-points, the list's energies can be several meV off.", "Spins are parallel out to 2.76 Å, and opposed in half of the V1–V2 pairs at 2.80 Å and in all of the V2–V2 pairs at 3.41 Å.", "This is the lowest state found from 36 collinear starts. The list's distances and energies, per V, are from rougher runs with fewer k-points, on the structure relaxed from parallel spins. With the two compared states relaxed and with the full k-points, this state lies 7.6 meV per V below parallel spins. The list leaves out further states, from −1.4 up.", "By our own fit to the orders' energies, the couplings compete. So a non-collinear order, which this search leaves out, is likely to be lower.", "In its magnetic order, a distortion strains the crystal by up to 0.2% and shifts atoms by up to 0.08 Å, which is averaged out in the structure that is given."]}}